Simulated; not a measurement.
{"formula": "AgAsSeS", "space_group": "Pm", "property": "lattice thermal conductivity", "of": {"temperature_K": 600}, "method": {"name": "the phonons' Boltzmann equation with three-phonon, four-phonon and isotope scattering but none by electrons, and wave-like tunnelling between branches, on forces from r²SCAN", "program": "The DFT code, phono3py 4.13 and FourPhonon 1.3, with our own scripts for the force constants", "known_error": "In our tests near 300 K, some in PBEsol, crystals that were too anharmonic for this method or had imaginary modes came out at 0.3 to 4 times the measured value."}, "notes": ["Se and S are ordered here on sites with like surroundings, over which a real sample may mix them at random. The conductivity is the ordered model's. Scattering by disorder is left out, so the disordered alloy's may be several times lower, above all where it mixes unlike masses.", "In r²SCAN the crystal has no gap, or one of under 0.1 eV. Heat that electrons carry, which is most of a good metal's, is left out, and so is their scattering of phonons. In our test, InAs, InSb and black phosphorus, whose calculated gaps are under 0.1 eV, came within 13% of their measured conductivities. Cu, TiC and θ-TaN came within 15% of the lattice's part in published calculations that have that scattering, but W was 4 times as high. Al was about 2 to 3.5 times as high as published even without it. TiN, HfN, TaC and NbC, which were checked for their high values, were 4 to 9 times as high as published lattice parts.", "The supercells' electrons are smeared by 0.2 eV, which weakens any anomaly that comes from the Fermi surface.", "Wavevectors q are in the reciprocal axes of the conventional cell.", "The remaining notes are on the crystal's structure and ground state.", "r²SCAN puts Cu's and Ag's filled d levels too high, so such a compound's gap is typically 0.6 to 1.1 eV too narrow, and can close."], "caution": "Some of these results are doubtful; see the notes after them.", "structure": {"cell": {"a": 3.994, "b": 3.764, "c": 5.938, "beta": 94.25}, "sites": [["Ag", "1a", 0, 0, 0], ["As", "1b", 0.5032, 0.5, 0.538], ["Se", "1a", 0.0914, 0, 0.4492], ["S", "1b", 0.5257, 0.5, 0.9071]], "relaxed_in": "r²SCAN", "starting_structure": "a calculated one from the Alexandria database"}, "values": {"conductivity_W_per_m_K": null}, "ground_state": {"method": "r²SCAN", "program": "dft", "energy_above_hull_meV_per_atom": 23, "magnetic_order": "none"}, "notes_on_the_results": {"notes": ["The conductivity isn't settled, since in displacements as large as thermal motion's at 600 K the cubic forces are 30.4% of the harmonic ones, and we trust force constants of the lattice at rest only up to 30%. The fitted force constants give no imaginary phonon.", "Its phonons' widths are on average 51.6% of their frequencies, counting none as over 100%, where we trust this perturbation theory only up to 8%. Without four-phonon scattering, whose calculated rates are unsure once they are so high, the mean width would be 25.0%. The solution itself came to 0.32 W/(m K), as a mean over directions. That and the figures below may be far off, and count as no values. In our tests, crystals that were too anharmonic mostly came out at 0.4 to 0.9 times their measured conductivities, but CuI at 4 times. The force constants were fitted to the forces in 250 randomly displaced supercells, without the long-range forces of Born charges, which need a gap.", "By direction, the solution came to 0.29 W/(m K) along a, 0.40 along b and 0.28 along c, and its principal values are 0.23, 0.34 and 0.40. The lowest lies 41° from c.", "The heat capacity is 1.84 MJ/(m³ K). In displacements as large as classical thermal motion's, the cubic forces are 30% of the harmonic ones. The strongest bonds set that figure, which says little of a loosely held atom. Over all the modes, most of which carry little heat, the phonons' widths are on average 51.6% of their frequencies, and would be 25.0% without four-phonon scattering. Four-phonon collisions make 50% of the scattering of those that carry the heat.", "Half of the heat is carried by phonons below 71 cm⁻¹, and nine tenths below 222, in a spectrum that reaches 405 and whose widest gap runs from 241 to 373. Half is carried by free paths of over 0.30 nm, in modes that hold 6.6% of the heat capacity. Half is carried by phonons that are faster than 1.4 km/s, and half by those that live longer than 0.22 ps. These medians follow whichever modes still carry the heat, so more scattering can raise them.", "By frequency, in steps of 50 cm⁻¹ from zero, the shares of the heat are 36, 30, 9, 9, 11, 0, 0 and 5%. By branch, counted from the lowest at each wavevector, the first 6 carry 14, 12, 11, 11, 14 and 6%, and the other 6 together 31%.", "These are the 8 modes with the largest shares of the heat on this mesh of 3,553 wavevectors, each with its number of equivalent wavevectors, its frequency, speed and lifetime, and their joint share: branch 3 at q = (0, 0, 1/11), ×2, 17 cm⁻¹, 3.3 km/s, 3.5 ps, 2.1%; branch 1 at q = (0, 0, 1/11), ×2, 7 cm⁻¹, 1.3 km/s, 18 ps, 1.8%; branch 1 at q = (1/17, 0, 0), ×2, 7 cm⁻¹, 1.6 km/s, 12 ps, 1.5%; branch 1 at q = (0, 1/19, 0), ×2, 7 cm⁻¹, 1.7 km/s, 9.2 ps, 1.2%; branch 1 at q = (1/17, 1/19, 0), ×4, 9 cm⁻¹, 1.5 km/s, 5.9 ps, 1.2%; branch 3 at q = (1/17, 0, 0), ×2, 16 cm⁻¹, 3.2 km/s, 2.0 ps, 1.1%; branch 1 at q = (0, 1/19, 1/11), ×4, 10 cm⁻¹, 1.5 km/s, 4.0 ps, 0.8%; branch 2 at q = (1/17, 1/19, 0), ×4, 10 cm⁻¹, 1.6 km/s, 3.6 ps, 0.8%. The modes nearest Γ also stand for the longer waves that the mesh misses, so their shares, and those of the lowest frequencies, depend on the mesh. The four-phonon rates are sampled at random, so the lifetime and share of a mode that is scattered mostly that way can be far off.", "It would be 43% higher without four-phonon scattering, the same with one isotope of each element, and the same by relaxation times, which treat every collision as resisting the flow. Tunnelling between modes gives 72% of it, or 0.23 W/(m K), which is left out of the shares of the heat above. In grains of 100 nm, whose walls scatter every phonon, it is 0.32 W/(m K), or 100% as much. That includes 0.23 W/(m K) of tunnelling, which was calculated again with the walls' scattering added to the modes' widths. Of the heat in those grains, tunnelling aside, half is carried below 72 cm⁻¹ and nine tenths below 222, and the lowest three branches carry 35%. With tunnelling, the conductivity within such a grain is 0.28 W/(m K) along a, 0.40 along b and 0.27 along c. Tunnelling isn't calculated again for the mean values without four-phonon scattering and with one isotope of each element, but is held at 0.23 W/(m K).", "By the fitted force constants, the lowest optical mode at Γ is 35 cm⁻¹, moving the atoms mostly along b, with 58% of its kinetic energy on Ag, 28% on Se and 14% on As; and the lowest mode of the waves that double the cell, at q = (0, 1/2, 0), is 19 cm⁻¹, with 62% of its kinetic energy on S, 22% on Ag and 16% on As. Under 40 cm⁻¹ the fit can be off by tens of cm⁻¹, and can hide a weak instability. A mode can be low because its atoms are heavy, so these shares needn't show which atom is held most loosely.", "At 600 K its phonons are strongly damped. Heat then also shifts their frequencies, which is left out, and can change the value by a third or more.", "A separate calculation of its harmonic spectrum, by frozen waves, found no imaginary mode at its own wavevectors."]}, "run_times": {"this_property": ["Drawing of randomly displaced supercells: 2 s on 4 vCPUs (AMD EPYC).", "r²SCAN single point, 236 runs: from 10 s (16 atoms, 63 k-points) to 50 s (32 atoms, 80 k-points) on 16 vCPUs, summing to 73 min.", "r²SCAN single point, 18 runs (16 atoms): from 23 s to 31 s (both of those: 45 k-points) on 4 vCPUs (AMD EPYC), summing to 8.2 min.", "phono3py and FourPhonon, phonon Boltzmann transport with three-phonon scattering and randomly sampled four-phonon processes, after a fit of force constants to given forces (4 atoms, 3,553 three-phonon q-points): 5.5 min on 16 vCPUs (Intel Xeon).", "Together these used 21 vCPU-hours."]}}